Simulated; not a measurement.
{"formula": "Sc6Al2N", "space_group": "Fm-3m", "property": "magnetic ground state among collinear orders", "method": {"name": "r²SCAN", "program": "dft", "known_error": "On metals with no moment on V to Ni or in an f shell in our tests, it told rightly whether a magnet has a net moment or is an antiferromagnet in 4 of 7, gave moments to 7 of 18 that have no magnetic order, and made weak magnets' moments several times too large. Its competing phases and elements may have used one too. Put on one zero, their energies agreed within 0.13 meV per atom in nine of ten, but about one magnetic run in fifty ended in another state."}, "notes": ["The moments are spins alone, and a site's is that within a sphere whose radius is about 0.4 of its atom's shortest bond.", "The polarisation is averaged over about 0.1 eV."], "caution": "Some of these results are doubtful; see the notes after them.", "values": {"magnetic_order": "ferromagnetic", "kind_of_order_is_decided_in_this_method": false, "net_moment_μB_per_formula_unit": 0.83, "magnetisation_T": 0.055, "site_moments_μB": {"Sc": 0.06}, "spin_polarisation_at_fermi_level_percent": 2, "list_of_orders": [{"order": "parallel spins", "energy_meV_per_magnetic_atom": 0}, {"order": "no moments", "energy_meV_per_magnetic_atom": 2.2}]}, "structure": {"cell": {"a": 8.867}, "sites": [["Sc", "24e", 0.2454, 0, 0], ["Al", "8c", 0.25, 0.25, 0.25], ["N", "4a", 0, 0, 0]], "relaxed_in": "r²SCAN", "starting_structure": "a calculated one from the Alexandria database"}, "ground_state": {"method": "r²SCAN", "program": "dft", "energy_above_hull_meV_per_atom": 50}, "notes_on_the_results": {"notes": ["By their coarse meshes of k-points, the list's energies can be several meV off.", "The magnetic order is undecided, since the lowest states are too close to rank with confidence. One of them has no moments, and the values are for another. The pairs that N bridges at over 140° are Sc–N–Sc at 4.35 Å (180°). DFT often gives a metal weak moments that the real one lacks, so this one's may not be real.", "This is the lowest state found from seven collinear starts. The list's distances and energies, per Sc, are from rougher runs with fewer k-points, on the structure relaxed from parallel spins. With the full k-points, and relaxed only where that promised a gain, the best other state lies 1.4 meV per Sc higher."]}}